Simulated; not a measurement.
{"property": "binding of a point defect to a dislocation", "host": "InP", "host_structure": "zinc-blende", "dislocation": "perfect 60° dislocation", "burgers_vector": "1/2⟨110⟩, 4.18 Å long", "line": "⟨110⟩", "glide_plane": "{111}", "core": "P core", "form": "glide set, with a 5/7 ring and a single period (rings as seen along the line)", "defect": "interstitial Cu", "series": ["Interstitials at the perfect 60° dislocation (P core) in InP, by defect", "Interstitial Cu at the dislocations of InP, by dislocation"], "definition": "The defect's energy in the perfect crystal less that at its best place found at the core, each over the same cell without it, so that a positive value means attraction. The defect is defined by the atoms added and removed, and may take any shape. The main value has the Fermi level 63% of the way up each method's own gap, which is about as near to the middle as the clean cores stay neutral in HSE06, and on each side the charge that HSE06 makes stable there, among those found. The cores' own bands keep their filling.", "cell": "A periodic cell of 576 atoms, 16.7 Å long along the line, has two straight dislocations of opposite sign. Each lies 20 Å from the nearest other, and the cell was strained to cancel its mean stress, except along the line. They were begun undissociated, and the cell is too small for widely split partials. The two cores are chemically unlike, and can carry opposite charges, which shifts each one's electrostatic potential. One dislocation takes the defect.", "method": "Plane-wave PAW DFT in our DFT code, at 0 K, with no vibrations or spin–orbit coupling. Every run has a cutoff of 330 eV (the middle of its fade, and below the program's default for many elements) and Gaussian smearing of 0.01 eV. r²SCAN relaxed the structures, at its own lattice. The values in HSE06 and a dielectric-dependent r²SCAN hybrid (10.3% exact exchange, which is 1/ε∞ in r²SCAN) are single points on those. Each supercell's energy follows our DFT code's search for lower electronic states, magnetic ones included. The reference is a perfect supercell of 576 atoms with the same length along the line. Forces are under 0.02 eV/Å, at the k-point (¼, ¼, ¼). Charged cells have Kumagai and Oba's correction, with r²SCAN's static permittivity (a mean of 12.7), and the two cells are aligned by the potential at the atoms farthest from the cores. A charge counts only where our own test finds its carriers bound to the defect, and not spread through the cell or along a core. A carrier that only a hybrid's own relaxation would trap is missed.", "search": "At the core the learned potential PET-MAD made 96 relaxations, from unlike hollows and other places and from random leaps. At each charge of the main search another learned potential relaxed 76 starts. In 112 more in all, the interstitial had changed places with a near atom. DFT relaxed 17 structures: the lowest of those, and at other charges its own lowest and some with a bond opened. The perfect crystal was searched likewise, with 7 in DFT.", "known_errors": "This kind of calculation missed its small check against measurements. In Si, r²SCAN binds neutral O 44% and neutral B 90% more strongly than measured, and neutral Au 53% more weakly, though measurements average over sites. A weaker check of sites, mostly against images of nitride alloys, passed with 9 of 10: in eight cases in GaN, AlN and diamond (four from one experiment) r²SCAN puts the solute on the observed side of the core, as its size alone would, and in GaN it picks the dislocation that gathers more Al, but not the one that gathers more Mg. Binding energies in other hosts, and the charge levels, are unchecked. In 15 repeats, a cell with 1.8 times the atoms changed r²SCAN's binding by 0.025 eV (3%) on average, and by up to 0.08 eV (20%) for a charged dopant in GaAs. In 5, a longer line changed it by 0.016 eV (1%) on average. In 29 random cases, two searches from different seeds, one twice as wide and neither with exchanges of atoms, gave main values within 0.05 eV in 25. For a vacancy and an interstitial in SiC they differed by 0.6 and 0.7 eV (19 and 66%). In 6 cases the energy at some charge differed by over 0.1 eV, so the other charges and the levels are less sure. On 67 bindings in 14 semiconductors, r²SCAN in VASP differed by 0.024 eV (2%) on average, and at most by 0.18 eV (43%), for Cu in InP. That leaves out five in which VASP ended in another spin state, and those in which it gave no value. In 58 tests of r²SCAN, PBEsol and RPBE on small cells, these settings gave forces within 0.5% of those at 600 eV with the default cores.", "doubts": ["A charged defect's binding here includes the electrostatic potential of a charged line, which depends on the distance to the other core, and in a real crystal on its screening."], "charge": {"at_the_core": 1, "in_the_perfect_crystal": 1}, "binding_energy_eV": {"r²SCAN": 1.46, "HSE06": 1.4, "dielectric-dependent r²SCAN hybrid": 1.47}, "agreement": "All find attraction. They span 0.07 eV, or 5% of their mean size.", "by_charge": {"+3": {"r²SCAN at the core": "2 P at 2.15–2.16 Å, 0.0 μB, but not stable while the clean core is neutral, so the core itself may hold these carriers", "r²SCAN in the perfect crystal": "leaves holes in a band"}, "+2": {"r²SCAN at the core": "2 P at 2.17–2.18 Å, 1.0 μB, but not stable while the clean core is neutral, so the core itself may hold these carriers", "r²SCAN in the perfect crystal": "not calculated"}, "+1": {"r²SCAN at the core": "3 P at 2.20–2.28 Å, 0.0 μB", "r²SCAN in the perfect crystal": "3 P + 3 In at 2.38–2.76 Å, 0.0 μB", "binding_eV": {"r²SCAN": 1.46, "HSE06": 1.4}}, "0": {"r²SCAN at the core": "leaves electrons in a band", "r²SCAN in the perfect crystal": "leaves electrons in a band"}, "−1": {"r²SCAN at the core": "leaves electrons in a band", "r²SCAN in the perfect crystal": "leaves electrons in a band"}}, "charge_levels": {"about": "Transitions between the charges that count, in eV above the perfect crystal's valence edge, so with no shallow, hydrogen-like ones. HSE06 has only the charges that r²SCAN makes stable in or near its gap, at the core or in the crystal. The core's are given only within the window in which the clean core stays neutral, as judged by the clean array's bands and by opening or forming a bond to trap two carriers, with like trials of one.", "r²SCAN": {"crystal's_gap": 1.03, "in_the_perfect_crystal": "none found", "window": [0.53, 0.89], "at_the_core": "none found", "binding_eV_with_the_Fermi_level_at_the_window's_ends": [1.46, 1.46]}, "HSE06": {"crystal's_gap": 1.36, "in_the_perfect_crystal": "none found", "window": [0.81, 1.2], "at_the_core": "none found", "binding_eV_with_the_Fermi_level_at_the_window's_ends": [1.4, 1.4]}}, "by_place": {"about": "r²SCAN's binding at each unlike place that it relaxed, with the charge +1 there and in the perfect crystal.", "columns": ["x from the core's middle (Å)", "y", "the clean site's volume (% over the crystal's)", "nearest atoms", "binding (eV)"], "rows": [[0.9, 0.2, -2.6, "3 P at 2.20–2.28 Å", 1.46], [0.7, 0.1, -2.6, "2 P at 2.15–2.16 Å", 1.21], [-2.7, 0.0, -3.3, "2 P + 1 In at 2.16–2.64 Å", 1.01], [4.4, 0.0, -0.4, "2 P + 1 In at 2.19–2.69 Å", 0.81], [-2.6, 0.2, -5.2, "3 P at 2.20–2.23 Å", 0.65], [0.7, 2.3, 3.3, "3 P + 1 In at 2.29–2.59 Å", 0.62]]}, "structures_in_r²SCAN": {"about": "Of the main states. Atoms are given in Å from the guest, with z along the line, and at the core y normal to {111}. The crystal's nearest neighbours are 2.56 Å apart. An interstitial's clean site is the six nearest atoms of the clean cell. A Löwdin charge depends on its basis, and suits only a comparison of the two places.", "clean_core": {"period_ang": 4.18, "in_8.35_ang_of_line": {"rings_of_3_4_5_or_7_atoms": {"5": 2, "7": 6}, "atoms_without_their_four_usual_neighbours": {"P bonded to 2 In and 1 P": 2, "P bonded to 3 In and 1 P": 2}}, "shortest_and_longest_bonds_ang": {"In–P": [2.49, 2.72], "P–P": [2.21, 2.21]}, "least_and_greatest_bond_angle_deg": [83, 136]}, "at_the_core": {"ang_from_the_core's_middle": 0.9, "side": "level with its middle", "clean_site's_Voronoi_volume_percent_over_the_crystal's": -2.6, "electron's_potential_energy_at_the_clean_site_over_the_far_atoms'_eV": 0.15, "nearest_atoms": "3 P at 2.20–2.28 Å", "host_atoms_that_moved_over_0.3_bonds": 0, "Lowdin_charge_e": 0.74, "moment_added_to_the_cell_muB": 0.0, "charge_correction_eV": 0.05, "atoms": ["Cu 0.00 0.00 0.00", "P 0.16 -0.25 -2.18", "P 0.06 -0.14 2.23", "P -1.97 -0.28 1.11", "In 2.34 0.81 1.30", "In -2.88 0.89 -1.05", "In 0.75 -2.72 -1.81", "P -1.86 -0.24 -3.08", "In 0.73 -2.62 2.41", "P 3.63 -0.05 -0.71", "In 2.34 0.83 -2.90", "In -2.59 -2.76 0.70", "P 1.90 -3.48 0.31", "P 1.83 3.36 1.22", "P -2.13 3.37 -1.00", "P -1.54 -3.66 -1.42", "In 0.46 4.10 -0.90", "In -2.79 0.94 3.21"]}, "in_the_perfect_crystal": {"nearest_atoms": "3 P + 3 In at 2.38–2.76 Å", "host_atoms_that_moved_over_0.3_bonds": 0, "Lowdin_charge_e": 0.81, "moment_added_to_the_cell_muB": 0.0, "charge_correction_eV": 0.05, "atoms": ["Cu 0.00 0.00 0.00", "P -0.33 -2.29 -0.56", "P 2.05 1.07 -0.56", "P -1.51 1.07 1.49", "In 2.20 -1.56 -0.58", "In -1.61 -1.56 1.62", "In 0.93 2.03 1.62", "P -1.53 1.08 -2.66", "In -1.55 -1.48 -2.69", "In 0.88 1.96 -2.69", "In -2.77 1.96 -0.58", "P 2.11 1.08 3.65", "P -0.32 -2.35 3.65", "P 3.32 -2.35 1.55", "In 2.09 -1.48 3.61"]}}, "run_times": ["r²SCAN relaxation of the host alone in the dipole's cell, with a search for lower electronic states, in our DFT code (576 atoms): 53 s on one H200.", "a search of a defect's sites and shapes, with the learned potential PET-MAD, 2 runs (576 atoms): 321 to 532 s each on 16 vCPUs (AMD EPYC, Intel Xeon).", "r²SCAN relaxation of the defect in the dipole's cell, with a search for lower electronic states, in our DFT code, 17 runs (577 atoms): 71 to 152 s each on one H100.", "relaxations with a learned potential, and not DFT, 12 runs (577 atoms): 5 to 23 s each on one shared H100.", "r²SCAN relaxation of the host after the guest has left, in the dipole's cell, with a search for lower electronic states, in our DFT code, 3 runs (576 atoms): 72 to 90 s each on one H100.", "HSE06 single point of the defect in the dipole's cell, with a search for lower electronic states, in our DFT code, 2 runs (577 atoms): 142 to 145 s each on one H100.", "HSE06 single point of the host alone in the dipole's cell, with a search for lower electronic states, in our DFT code (576 atoms): 116 s on one H100.", "r²SCAN relaxation of carriers that the clean core traps, in the dipole's cell, with a search for lower electronic states, in our DFT code (576 atoms): 379 s on one H200.", "HSE06 single point of carriers that the clean core traps, in the dipole's cell, with a search for lower electronic states, in our DFT code (576 atoms): 240 s on one H200.", "r²SCAN relaxation of carriers that the clean core traps, in the dipole's cell, with a search for lower electronic states, in our DFT code, 7 runs (576 atoms): 55 to 415 s each on one H100.", "HSE06 single point of carriers that the clean core traps, in the dipole's cell, with a search for lower electronic states, in our DFT code, 2 runs (576 atoms): 127 to 142 s each on one H100.", "dielectric-dependent r²SCAN hybrid single point of the defect in the dipole's cell, with a search for lower electronic states, in our DFT code (577 atoms): 176 s on one H100.", "dielectric-dependent r²SCAN hybrid single point of the host alone in the dipole's cell, with a search for lower electronic states, in our DFT code (576 atoms): 153 s on one H100.", "r²SCAN relaxation of the host alone in the perfect supercell, with a search for lower electronic states, in our DFT code (576 atoms): 46 s on one H100.", "r²SCAN relaxation of the defect in the perfect supercell, with a search for lower electronic states, in our DFT code, 7 runs (577 atoms): 66 to 73 s each on one H100.", "HSE06 single point of the defect in the perfect supercell, with a search for lower electronic states, in our DFT code (577 atoms): 141 s on one H100.", "HSE06 single point of the host alone in the perfect supercell, with a search for lower electronic states, in our DFT code (576 atoms): 111 s on one H200.", "dielectric-dependent r²SCAN hybrid single point of the defect in the perfect supercell, with a search for lower electronic states, in our DFT code (577 atoms): 178 s on one H100.", "dielectric-dependent r²SCAN hybrid single point of the host alone in the perfect supercell, with a search for lower electronic states, in our DFT code (576 atoms): 148 s on one H200."]}